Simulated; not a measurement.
{"material": "amorphous Sn₅₆Zn₂₃In₂₁ oxide", "nominal_atomic_percent": {"In": 7.88, "O": 62.48, "Sn": 21.01, "Zn": 8.63}, "how_its_cells_were_made": "The learned potential PET-MAD-S 1.6 cooled 6 melts of about 100 atoms (starting temperature 3400 to 3900 K) at 74 to 690 K/ps, with its pressure corrected to DFT's, to 45% of their starting temperature, and then to 300 K in a few ps. VASP, in r²SCAN+rVV10 without spin, then relaxed each glass's atoms and volume at 0 K. Springs kept the hot anions from pairing. So fast a quench leaves more disorder than a real glass has, and the composition may really crystallise or unmix.", "cell": "Number 2 of 6. One cell's values scatter about the glass's.", "atoms_in_the_cell": {"In": 8, "O": 62, "Sn": 21, "Zn": 8}, "structure": {"method": "A learned potential's quench, last relaxed in r²SCAN+rVV10 by our DFT code.", "cubic_cell_side_angstrom": 10.878, "positions_angstrom": {"In": [[9.34, 5.26, 8.01], [2.99, 0.41, 3.96], [9.45, 1.89, 9.94], [7.6, 7.61, 4.56], [3.68, 10.24, 0.04], [2.85, 4.11, 3.48], [6.61, 3.87, 9.53], [6.04, 10.08, 3.04]], "O": [[2.23, 5.93, 2.71], [0.59, 2.46, 9.92], [5.01, 7.57, 10.02], [4.74, 5.95, 7.96], [2.83, 4.03, 9.94], [7.68, 8.75, 8.42], [4.91, 0.93, 3.27], [7.16, 8.38, 2.64], [3.2, 1.39, 0.39], [6.32, 2.85, 4.88], [1.92, 3.54, 1.68], [7.5, 5.27, 1.38], [2.07, 6.62, 10.79], [0.6, 9.78, 5.94], [9.49, 7.1, 3.57], [7.93, 7.74, 0.14], [2.29, 1.22, 8.08], [3.3, 7.23, 5.25], [10.87, 8.97, 8.79], [4.7, 4.8, 5.35], [10.13, 1.49, 4.76], [9.95, 6.67, 9.39], [0.22, 3.97, 7.49], [6.34, 3.64, 7.4], [10.55, 4.22, 3.73], [5.12, 9.01, 7.43], [8.99, 9.04, 5.5], [5.66, 9.99, 0.89], [6.14, 2.24, 0.72], [1.18, 8.48, 3.4], [3.31, 3.68, 7.28], [5.07, 0.17, 9.48], [3.03, 2.36, 4.69], [7.97, 0.47, 6.44], [8.86, 3.99, 9.77], [8.81, 4.49, 6.19], [8.21, 3.09, 2.89], [4.76, 3.76, 2.46], [2.2, 6.26, 8.17], [7.47, 0.69, 2.65], [10.13, 1.91, 1.21], [10.13, 5.42, 1.25], [9.87, 10.19, 2.75], [8.54, 10.72, 10.49], [7.4, 5.85, 9.05], [7.28, 5.56, 3.98], [5.18, 1.22, 6.92], [10.69, 6.58, 6.18], [5.14, 4.76, 10.7], [2.75, 9.69, 9.01], [3.96, 9.3, 3.58], [6.26, 9.25, 5.05], [6.83, 6.75, 6.4], [2.55, 9.03, 1.25], [0.83, 10.87, 10.86], [7.39, 1.87, 9.24], [10.35, 8.49, 0.67], [3.3, 10.42, 5.93], [10.27, 0.74, 8.05], [1.94, 4.84, 5.27], [1.47, 0.56, 2.56], [4.79, 7.07, 2.02]], "Sn": [[8.94, 5.01, 2.87], [10.75, 8.15, 4.94], [9.35, 1.31, 2.95], [3.25, 5.68, 6.56], [6.64, 0.54, 10.66], [6.26, 2.39, 2.84], [8.71, 5.84, 10.79], [3.64, 5.94, 9.75], [0.68, 9.7, 1.74], [0.99, 10.69, 8.84], [1.8, 3.18, 8.49], [1.3, 1.84, 0.9], [10.87, 4.66, 5.58], [3.98, 10.82, 7.82], [3.03, 7.69, 2.72], [6.17, 7.35, 8.34], [6.79, 4.77, 5.74], [4.38, 8.8, 5.54], [9.87, 0.07, 6.11], [4.53, 2.81, 5.94], [9.16, 8.84, 9.85]], "Zn": [[6.06, 7.98, 0.82], [8.96, 8.47, 2.06], [1.19, 5.35, 1.13], [7.23, 9.65, 6.75], [7.07, 1.84, 7.25], [5.61, 5.38, 1.78], [0.98, 7.3, 9.29], [4.07, 3.12, 0.52]]}}, "density": {"method": "The volume that VASP's r²SCAN+rVV10 gave after the learned potential's quench.", "known_error": "It was 4% from the measured density (root mean square) in 45 oxide glasses and dense films.", "g_per_cm3": 6.36}, "thermal_conductivity": {"method": "Calculated by the harmonic theory of Allen and Feldman, in r²SCAN+rVV10 without spin, by our plane-wave PAW DFT code. That relaxed the cell's atoms again at its volume, to 0.003 eV/Å, and found its force constants by perturbation theory, at 500 eV and Γ. They were interpolated to 4×4×4 wavevectors, with the long-ranged forces of the Born charges. A mode's diffusivity sums its couplings to the others by the heat flux, and we gave that sum's delta function a Gaussian's standard deviation of 1 meV, which is four spacings of the lower half of the modes. The modes have Bose–Einstein statistics, and the structure is frozen at every temperature. Anharmonicity, the long free paths of sound waves, any electrons' heat and a film's interfaces are left out.", "known_error": "It usually reads low, and it failed its check on films. For about 55 bulk oxide glasses at room temperature, it gave a median 0.8 of the measured value, and 0.65 to 1.1 for eight in ten. About a quarter of those were measured as diffusivities, which we multiplied by our own heat capacities. For 19 oxide and nitride films the median was 0.8 too, but that range was 0.5 to 1.6, and it predicted the changes between one laboratory's films no better than assuming none. In–Zn and In–Ga–Zn oxides read 0.45 to 0.75, and no oxide of Hf or Zr could be checked. Other temperatures are nearly unchecked, and the cold values can be much lower still, as Si₃N₄'s was at 100 K.", "at_300_k_w_per_m_k": 0.775, "along_x_y_and_z_at_300_k_w_per_m_k": [0.805, 0.757, 0.763], "by_temperature_w_per_m_k": {"100 K": 0.429, "150 K": 0.565, "200 K": 0.66, "250 K": 0.728, "300 K": 0.775, "400 K": 0.833, "500 K": 0.865, "600 K": 0.884}}, "dielectric_response": {"method": "Perturbation theory in r²SCAN+rVV10 by our DFT code, on a shifted 2×2×2 mesh, with the ions' part from the harmonic modes at Γ. One soft mode can dominate that part in a cell.", "known_error": "These weren't themselves checked against measurements. In 356 oxide cells both constants were a median 2% above those of a method in VASP, whose static constant erred by about 25% against measured oxides. That one was 1.6 to 1.8 times too high for five of nine films with much La or Zr, and only 0.4 to 0.6 of the four highest measured constants, those of Nb₂O₅, SrTa₂O₆, LaLuO₃ and a bismuth borate.", "electronic_dielectric_constant": 4.18, "static_dielectric_constant": 14.5, "mean_born_charges_e": {"In": 3.31, "O": -2.06, "Sn": 3.99, "Zn": 2.2}}, "notes_on_the_results": {"remarks": ["1 of the 6 melts showed Bragg peaks at first, and ended amorphous only when cooled again, faster."]}, "run_times": ["r²SCAN+rVV10 relaxation, perturbation theory with a field and Allen–Feldman sums in our DFT code (99 atoms): 700 s on 16 vCPUs (AMD EPYC)."]}